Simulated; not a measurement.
{"series": "The hops that limit the travel of guests between the sites in fluorite-type CaF2, at the charge +3", "what_changes": "the guest", "about": "These values are gathered from the members' own records, and the series may have further members that aren't given here. A pair of members is compared in the methods that have both. The methods disagree on it if two put it in opposite orders, each by more than any stated margin, and it's otherwise too close to tell if one is within that margin. Signs are counted likewise. A percentage is null where the mean size is within the margin. Agreement between methods doesn't show that they're right.", "quantities": [{"quantity": "the migration volume, in Å³", "methods_and_checks": ["Plane-wave PAW DFT, from supercells' stresses, with each method on its own lattice. This kind missed its check against measurements. The main methods missed five measured migration volumes, all small, by 93% of their mean size on average. Only one was in a host with a gap, germanium, where r²SCAN has the right sign but over twice the size. No saddle's anisotropy was checked. A migration volume can depend on the supercell's size, mostly in oxides and Ge. In r²SCAN a larger supercell changed 13 of 77 migration volumes by over 10% and 0.5 Å³, with a median of 19% among those. Ten of them were among the 32 in oxides, and two among the five in Ge."], "members": [{"member": "an interstitial Cr", "note": "The atom that moves most is Ca. In its lowest form the added Cr has taken a site of Ca, and the lattice nearby has made room for the Ca that it ousted.", "r²SCAN": 6.1, "HSE06": 6.6, "PBEsol": 6.2}, {"member": "an interstitial Ga", "note": "The atom that moves most is Ca. In its lowest form the added Ga has taken a site of Ca, and the lattice nearby has made room for the Ca that it ousted. This volume probably depends on the supercell.", "r²SCAN": 14.7, "HSE06": 14.0, "PBEsol": 14.5}, {"member": "an interstitial La", "note": "The atom that moves most is Ca. In its lowest form the added La has taken a site of Ca, and the atom between the sites is the Ca that it ousted.", "r²SCAN": 15.9, "HSE06": 19.2, "PBEsol": 16.9}, {"member": "an interstitial vanadium", "note": "The atom that moves most is Ca.", "r²SCAN": 9.6, "HSE06": 10.1, "PBEsol": 9.5}], "agreement": {"margin": 0.7, "all methods": {"on_each_member's_sign": {"agree": 4, "disagree": 0}, "on_each_pair's_order": {"agree": 6, "disagree": 0}}, "HSE06 against r²SCAN": {"on_each_member's_sign": {"agree": 4, "disagree": 0}, "on_each_pair's_order": {"agree": 6, "disagree": 0}, "mean_difference": 0.9, "mean_absolute_difference_as_percent_of_the_mean_size": 10.8, "mean_absolute_difference_in_changes_between_members_as_percent_of_their_mean_size": 34.8}, "PBEsol against r²SCAN": {"on_each_member's_sign": {"agree": 4, "disagree": 0}, "on_each_pair's_order": {"agree": 6, "disagree": 0}, "mean_difference": 0.2, "mean_absolute_difference_as_percent_of_the_mean_size": 3.0, "mean_absolute_difference_in_changes_between_members_as_percent_of_their_mean_size": 11.0}}}]}